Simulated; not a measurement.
{"formula": "TlRe3Se4Cl2", "space_group": "P-1", "property": "point defect", "of": {"defect": "Cl vacancy", "site": ["Cl", "2i", 0.0848, 0.9218, 0.2414]}, "method": {"name": "DD-RSH-CAM supercell at one k-point, with the atoms held where r²SCAN+rVV10 left them after a search in PBEsol, and corrected for its size", "program": "VASP 6.6.1, with our DFT code for the band gap and the permittivities, and pydefect 0.10.1 for the correction", "known_error": "Seven anion vacancies' levels were 0.2 eV from measured ones on average."}, "notes": ["The remaining notes are on the crystal's structure and ground state.", "The gap in r²SCAN+rVV10 is typically 20 to 30% too narrow, by our tests."], "caution": "Some of these results are doubtful; see the notes after them.", "values": {"host_band_gap_eV": 2.43, "stable_charges": [1, 0], "transition_levels": [{"charges": "+1/0", "above_valence_band_eV": 1.32, "below_conduction_band_eV": 1.11}]}, "structure": {"cell": {"a": 6.592, "b": 8.764, "c": 8.842, "alpha": 84.94, "beta": 82.5, "gamma": 68.87}, "sites": [["Tl", "2i", 0.2012, 0.1311, 0.4672], ["Re", "2i", 0.2757, 0.4204, 0.0244], ["Re", "2i", 0.3221, 0.6839, 0.1047], ["Re", "2i", 0.4068, 0.6032, 0.8158], ["Se", "2i", 0.0209, 0.7152, 0.942], ["Se", "2i", 0.2002, 0.4967, 0.3006], ["Se", "2i", 0.3628, 0.3423, 0.7505], ["Se", "2i", 0.4557, 0.8555, 0.8978], ["Cl", "2i", 0.0848, 0.9218, 0.2414], ["Cl", "2i", 0.2872, 0.7412, 0.5758]], "relaxed_in": "r²SCAN+rVV10", "starting_structure": "a calculated one from the Materials Project"}, "ground_state": {"method": "r²SCAN+rVV10", "program": "our DFT code", "energy_above_hull_meV_per_atom": 0, "magnetic_order": "none"}, "notes_on_the_results": {"notes": ["Charges from +3 to −1 were calculated, in a supercell of 60 atoms whose images lie 11.7 Å apart. There, at one mean-value k-point, away from Γ, VASP relaxed nine defect structures with PBEsol, and then, with r²SCAN+rVV10, the best at each charge that the defect held. A relaxation stops, often at its first step in the second functional, once it is predicted to gain under 4 meV more in the first or 8 meV in the second, and that gain is counted. One that runs out of steps may have up to 50 meV left. The size correction (after Kumagai and Oba) uses a static permittivity of 10.9 to 14.0 by axis. Of two sites it is on the one that is lowest at a charge of +1, by 0.08 eV in PBEsol. Its other charges were started only there, and on another site its levels may differ.", "VASP then ran DD-RSH-CAM on three of the defect's structures and on the perfect cell, with the atoms held. Those are the states that were stable in r²SCAN or might become so, and the hybrid hasn't tested any other charge. The valence-band top is the perfect cell's highest level, moved by r²SCAN's step from its k-point to the true top, and the gap of 2.4 eV is DD-RSH-CAM's by our DFT code. These values leave out spin–orbit coupling, which narrows the ground state's gap by 0.09 eV. DD-RSH-CAM's share of exact exchange falls from 100% at short range to 14% at long range, which is the inverse of the crystal's electronic permittivity, and is half way between at 0.4 Å. Where a band edge is made of d levels whose shell isn't full, DD-RSH-CAM's gap can be far too wide: by 1 to 3 eV in the monoxides from MnO to NiO (Liu et al., 2020, J. Phys.: Condens. Matter 32, 015502). In our tests it is 0.7 eV too wide in TiO₂, whose shell is empty, and in LiCoO₂, whose cobalt has no moment, it is 6.5 eV where HSE06 gives 4.2.", "As the Fermi level rises through the gap, the defect's charge goes from +1 to 0. (+1/0) lies 1.32 eV above the valence-band top and 1.11 eV below the conduction-band bottom. No negative state was found to be stable in the gap (though the crossing (0/−1) lies only 0.24 eV inside the conduction band).", "Counting from the valence-band top, the study from r²SCAN+rVV10's energies, in HSE06's gap of 2.2 eV, has (+1/0) at 1.19 eV. That puts (+1/0) 1.00 eV below HSE06's conduction-band bottom.", "At a charge of +1, its nearest Re (at first 2.42 Å away) moves about 0.05 Å outwards. At a charge of 0, with one unpaired electron and 82% of the atoms' spin on one Re, its nearest Re (at first 2.42 Å away) moves about 0.05 Å outwards."]}, "run_times": {"this_property": ["Our DFT code, r²SCAN DFPT permittivity and Born charges with their ground state (20 atoms, 36 k-points, further k-points of its own for the field's response): 64 s on 16 vCPUs (AMD EPYC).", "Our DFT code, RPA@r²SCAN dielectric matrix at one q-point with its ground state (20 atoms, 2 k-points, 1,969 empty bands, 150 eV screening cutoff): 81 s on 16 vCPUs (AMD EPYC).", "Our DFT code, DD-RSH-CAM single point (20 atoms, 24 k-points): 3.3 min on 32 vCPUs (AMD EPYC).", "Our DFT code, DD-RSH-CAM's screened stand-in single point with band energies (20 atoms, 24 k-points, bands at 5 k-points): 5.0 min on 32 vCPUs (AMD EPYC).", "Our DFT code, r²SCAN single point (20 atoms, 24 k-points): 24 s on 4 vCPUs (AMD EPYC).", "Our DFT code, r²SCAN single point (20 atoms, 90 k-points): 25 s on 16 vCPUs (AMD EPYC).", "Our DFT code, r²SCAN single point with band energies, 3 runs (20 atoms, 24 k-points): from 10 s (bands at 15 k-points) to 29 s (bands at 118 k-points) on 16 vCPUs, summing to 65 s.", "Our DFT code, r²SCAN single point with band energies (20 atoms, 48 k-points, bands at 4 k-points): 46 s on 4 vCPUs (Intel Xeon 6975P-C).", "Our DFT code, HSE06 single point with band energies (20 atoms, 24 k-points, bands at 5 k-points): 5.7 min on 32 vCPUs (AMD EPYC).", "Our DFT code, r²SCAN DFPT Γ-point phonons, permittivity and Born charges with their ground state (20 atoms, 36 k-points, further k-points of its own for the field's response): 8 s on one H100 GPU.", "pydefect, finite-size charge corrections, 10 runs: 2 to 3 s each on 4 vCPUs (AMD EPYC), summing to 25 s.", "Its runs, timed or not, include those on the perfect crystal, and the semilocal search for the defect's structures."]}}